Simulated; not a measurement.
{"formula": "La8Ir3Te4S", "space_group": "R-3m", "property": "relaxed structure and formation energy", "method": {"name": "r²SCAN+rVV10", "program": "our DFT code", "known_error": "On compounds with a large volume per atom in our tests, it missed measured formation enthalpies by 0.06 eV per atom and volumes by 1.7% on average. Its competing phases and elements may have used any of our builds. Put on one zero, their energies agreed within 0.13 meV per atom in nine of ten, but about one magnetic run in fifty ended in another state."}, "notes": ["A learned potential took the relaxation's first steps, and DFT finished it. No distortion of lower symmetry was looked for, except any that an order of spins or orbitals brings, so the crystal may be unstable against one.", "The values with spin–orbit coupling rest on a further run, with no atom moved. All the others leave it out. In our tests on six compounds, our DFT code and VASP differed by 0.01 eV per atom on average in the coupling's effect on the formation energy.", "The hull is built from a list of measured and predicted phases of these elements, in the same method. Most of those were relaxed by a learned potential and then loosely by DFT, which in a few left the potential's cell as it was.", "In our tests the cohesive energies of 22 transition metals missed by 0.4 eV per atom on average, and a compound carries its elements' errors in proportion.", "The states at the Fermi level are averaged over about 0.1 eV.", "A label such as La1 counts that element's sites, in the structure's order.", "The formation energy is relative to double hcp La, fcc Ir, trigonal Te and orthorhombic S₈.", "Our list of phases has no other structure of this formula, so none was compared."], "values": {"formation_energy_eV_per_atom": -1.509, "energy_above_hull_meV_per_atom": 18, "cohesive_energy_eV_per_atom": 5.87, "band_gap_eV": 0.0, "states_at_fermi_level_per_eV_per_atom": 0.75, "unenhanced_sommerfeld_coefficient_mJ_per_K2_per_mol_of_atoms": 1.76, "density_g_per_cm3": 7.67, "volume_Å3_per_atom": 30.17, "magnetic_order": "none", "formation_energy_with_spin_orbit_eV_per_atom": -1.492, "band_gap_with_spin_orbit_eV": 0.0, "states_at_fermi_level_with_spin_orbit_per_eV_per_atom": 0.75, "dimensions_of_bonding": 3, "is_polar": false, "nearest_neighbours_Å": {"La–Ir": 2.91, "La–S": 3.01, "La–Te": 3.25}, "neighbours": {"La1": "3 Ir at 2.95 Å and 3 Te at 3.30 Å", "La2": "2 Ir at 2.91 Å, 1 S at 3.01 Å and 3 Te (1 at 3.25 and 2 at 3.34 Å)", "Ir": "6 La (4 at 2.91 and 2 at 2.95 Å) [octahedron, angles 86 to 94°]", "Te1": "6 La at 3.25 Å [TeLa₆ octahedron, angles 80 to 100°]", "Te2": "6 La (2 at 3.30 and 4 at 3.34 Å) [TeLa₆ octahedron, angles 81 to 99°]", "S": "6 La at 3.01 Å [SLa₆ octahedron, angles 85 to 95°]"}, "shortest_distances_of_other_pairs_Å": {"La–La": 3.99}, "lowest_mixture_of_other_formulas": [{"formula": "La6IrTe5", "space_group": "C2/m", "share_of_atoms": 0.6, "formation_energy_eV_per_atom": -1.688, "structure_is_by_analogy": true}, {"formula": "LaIr", "space_group": "P6_3/mmc", "share_of_atoms": 0.275, "formation_energy_eV_per_atom": -0.748, "structure_is_from": "Alexandria"}, {"formula": "LaS", "space_group": "Fm-3m", "share_of_atoms": 0.125, "formation_energy_eV_per_atom": -2.466, "structure_is_from": "the Materials Project"}], "energy_above_that_mixture_meV_per_atom": 18}, "structure": {"cell": {"a": 8.592, "c": 22.649}, "sites": [["La", "6c", 0, 0, 0.2371], ["La", "18h", 0.1614, 0.8386, 0.0965], ["Ir", "9d", 0.5, 0, 0.5], ["Te", "3a", 0, 0, 0], ["Te", "9e", 0.5, 0, 0], ["S", "3b", 0, 0, 0.5]], "relaxed_in": "r²SCAN+rVV10", "before_relaxation": {"source": "a calculated one from the Alexandria database", "space_group": "R-3m", "cell": {"a": 8.638, "c": 22.764}, "sites": [["La", "6c", 0, 0, 0.2368], ["La", "18h", 0.1617, 0.8383, 0.0962], ["Ir", "9d", 0.5, 0, 0.5], ["Te", "3a", 0, 0, 0], ["Te", "9e", 0.5, 0, 0], ["S", "3b", 0, 0, 0.5]]}}, "notes_on_the_results": {"notes": ["Through its 3 Te, La1 shares edges with 3 La, and corners with 9 La (La–Te–La 81 to 180°). Through its 3 Te and 1 S, La2 shares edges with 5 La, and corners with 10 La (La–S/Te–La 80 to 180°). That count leaves out Ir.", "No lower state came from starting with parallel or opposed spins. The first, coarse run had moments, which died in the relaxation."]}, "run_times": {"relaxation_and_ground_state": ["The learned potential PET-MAD, first guess at the structure, which DFT may not use (16 atoms): 16 s on 4 vCPUs (AMD EPYC).", "Our DFT code, r²SCAN+rVV10 single point, 2 runs (16 atoms): 29 s (4×4×4 k-mesh, light settings) and 37 s (25 k-points, spin-polarised) on 4 vCPUs (Intel Xeon).", "Our DFT code, r²SCAN+rVV10 single point, 9 runs: from 8 s to 1.8 min (both of those: 16 atoms, 4×4×4 k-mesh, spin-polarised, light settings) on 16 vCPUs, summing to 5.5 min.", "Our DFT code, r²SCAN+rVV10 relaxation, 2 runs (16 atoms, 108 k-points, spin-polarised, 5 steps): 36 s each on 16 vCPUs (AMD EPYC).", "Our DFT code, r²SCAN+rVV10 single point with band energies (16 atoms, 100 k-points, bands at 65 k-points): 39 s on 16 vCPUs (Intel Xeon).", "Our DFT code, r²SCAN+rVV10 single point with density of states (16 atoms, 50 k-points, 400-point k-mesh for the density of states): 35 s on 16 vCPUs (Intel Xeon).", "Our DFT code, r²SCAN+rVV10+SOC single point with density of states (16 atoms, 50 k-points, 400-point k-mesh for the density of states): 55 s on 16 vCPUs (AMD EPYC).", "Together these used 2.5 vCPU-hours."]}}